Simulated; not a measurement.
{"material": "amorphous La₀.₆Al₀.₄O₀.₉₁N₀.₃₉ on 4H-SiC", "family": "amorphous insulators on GaN and silicon carbide", "design": {"channel": "4H-SiC", "host": "La", "guest": "Al", "share": 0.4, "nitrogen": 0.3}, "what": "one cell of amorphous La₀.₆Al₀.₄O₀.₉₁N₀.₃₉", "formula": "Al18La27N17O42", "method": "Quenched from the melt with the learned potential PET-MAD, which also gave the vibrations, and relaxed with its cell in r²SCAN (our DFT code). The gap with vibrations is from one snapshot, so its difference from the gap at rest is noisy. A gap is at Γ. It passes over one filled level for every 20 anions, and up to as many empty ones that are spread over fewer than ten atoms. The optical permittivity is from r²SCAN in VASP.", "check_against_measurements": {"summary": "Barriers for holes were compared with 18 photoemission values from three groups, mostly of simple oxides on GaN. A change of insulator within one group's values was 0.63 eV off, against 1.03 eV for predicting no change, but among the metal oxides alone it was hardly better than predicting no change. Barriers for electrons failed the same check (1.6 eV off, no better than no change), and oxynitrides, the interface's own dipole and the other properties are unchecked.", "properties": {"barrier for holes": {"bar": "missed, with an error in a change of 0.63 eV, where 0.5 was allowed and predicting no change gives 1.03", "least_change_taken_as_resolved": "0.65 eV"}}, "failed": {"barrier for electrons": "an error in a change of 1.63 eV, against a bar of 0.50 and 1.60 for predicting no change"}}, "known_limit": "Against 12 measured cases on GaN and SiC, ten of this method's conduction edges were within about 0.8 eV, as often high as low. MgO's was about 3 eV too low, and that of an oxide of Al and Ti 1.5 eV too high. So a change in the barrier for electrons between insulators was no better than predicting none.", "caveats": ["By our own rule, a cell is partly crystallised if its cations' strongest Bragg peak is over half a perfect crystal's. Glassy ones have 0.15 to 0.4 of it, and some lie between.", "The hybrid's gaps of these glasses can miss those of real films by about 2 eV either way. Silica's is 9.9 eV against a measured 8.9 (Afanas'ev and Stesmans, 2000), and MgO's barriers on GaN are 2.3 eV for holes and 0.1 for electrons, against a measured 1.2 and 2.8 (Supardan and colleagues, 2019)."], "quench_ps": 13.8, "partly_crystallised": false, "density_g_cm3": 5.03, "optical_permittivity_zz": 4.153, "gap_ev": {"r2scan": 2.312, "hse06": 3.056, "dielectric_dependent_pbe0": 3.719, "dielectric_dependent_pbe0_with_vibrations": 3.468}, "cations": {"Al": {"anions_around": 3.944, "median_bond_angstrom": 1.812}, "La": {"anions_around": 6.037, "median_bond_angstrom": 2.488}}, "largest_force_left_ev_angstrom": 0.017, "structure_from_learned_potential": {"lattice_angstrom": [[11.933, 0.0, 0.0], [0.0, 11.933, 0.0], [0.0, 0.0, 11.933]], "sites_fractional": [["O", 0.7708, 0.9069, 0.0869], ["O", 0.9287, 0.6499, 0.4193], ["O", 0.6016, 0.5489, 0.8939], ["La", 0.3421, 0.919, 0.0268], ["N", 0.3193, 0.7058, 0.485], ["O", 0.6457, 0.933, 0.5942], ["La", 0.9971, 0.9273, 0.9311], ["La", 0.3713, 0.3634, 0.3009], ["La", 0.7779, 0.064, 0.6938], ["O", 0.9812, 0.0697, 0.0722], ["La", 0.6484, 0.9147, 0.9245], ["O", 0.3895, 0.9487, 0.5404], ["N", 0.4957, 0.7147, 0.6171], ["La", 0.1996, 0.1378, 0.8034], ["La", 0.3241, 0.0268, 0.3673], ["O", 0.6384, 0.3093, 0.341], ["Al", 0.1676, 0.8445, 0.2249], ["La", 0.2455, 0.3136, 0.5618], ["O", 0.3192, 0.8754, 0.2347], ["O", 0.4277, 0.2472, 0.5108], ["Al", 0.7743, 0.3363, 0.9856], ["Al", 0.1605, 0.5231, 0.2722], ["Al", 0.3997, 0.4105, 0.7665], ["La", 0.982, 0.469, 0.4953], ["N", 0.5581, 0.725, 0.235], ["N", 0.0204, 0.5298, 0.2047], ["Al", 0.1615, 0.8441, 0.7075], ["O", 0.4944, 0.0614, 0.3081], ["O", 0.3006, 0.8011, 0.7195], ["N", 0.9069, 0.3241, 0.0508], ["Al", 0.9903, 0.6637, 0.2863], ["O", 0.0659, 0.2802, 0.1919], ["O", 0.3433, 0.0642, 0.8974], ["O", 0.5986, 0.066, 0.7903], ["La", 0.5964, 0.9158, 0.2194], ["N", 0.7444, 0.7372, 0.5486], ["Al", 0.6407, 0.4361, 0.8008], ["N", 0.1005, 0.509, 0.911], ["O", 0.3711, 0.4899, 0.6366], ["Al", 0.1708, 0.7155, 0.4671], ["N", 0.1482, 0.843, 0.0692], ["N", 0.8999, 0.7546, 0.2066], ["O", 0.6554, 0.7699, 0.784], ["La", 0.5055, 0.0935, 0.6065], ["La", 0.4632, 0.6751, 0.8175], ["Al", 0.7314, 0.4239, 0.3211], ["Al", 0.1132, 0.2706, 0.3321], ["N", 0.159, 0.4127, 0.3843], ["O", 0.6926, 0.5117, 0.2113], ["O", 0.105, 0.9674, 0.7636], ["La", 0.7304, 0.6769, 0.3383], ["O", 0.4745, 0.7966, 0.9691], ["Al", 0.6277, 0.7849, 0.6381], ["La", 0.9482, 0.7477, 0.5995], ["N", 0.7839, 0.4134, 0.8567], ["N", 0.7431, 0.4904, 0.4586], ["O", 0.9151, 0.7456, 0.9622], ["La", 0.5874, 0.1932, 0.1855], ["O", 0.756, 0.0976, 0.2562], ["O", 0.3032, 0.2965, 0.768], ["O", 0.8283, 0.9605, 0.8386], ["O", 0.536, 0.0291, 0.0532], ["La", 0.2616, 0.4096, 0.0094], ["Al", 0.7507, 0.5794, 0.5812], ["O", 0.1937, 0.1365, 0.6045], ["O", 0.1064, 0.9507, 0.3141], ["O", 0.8652, 0.3622, 0.3], ["La", 0.0728, 0.656, 0.0412], ["O", 0.7108, 0.6946, 0.023], ["Al", 0.8231, 0.7673, 0.0793], ["La", 0.5684, 0.588, 0.088], ["O", 0.4582, 0.5145, 0.4237], ["La", 0.9042, 0.9642, 0.2296], ["O", 0.6783, 0.187, 0.5639], ["O", 0.0098, 0.2055, 0.4194], ["O", 0.8805, 0.5743, 0.6574], ["La", 0.7845, 0.6279, 0.8501], ["La", 0.3766, 0.6809, 0.2937], ["O", 0.1312, 0.8407, 0.5546], ["N", 0.5347, 0.3344, 0.7615], ["Al", 0.954, 0.3912, 0.1831], ["N", 0.8765, 0.9798, 0.5326], ["La", 0.0678, 0.0308, 0.5019], ["O", 0.419, 0.2963, 0.1225], ["O", 0.1074, 0.2411, 0.9498], ["O", 0.0851, 0.4025, 0.6622], ["O", 0.2433, 0.2017, 0.3469], ["O", 0.7342, 0.8811, 0.3526], ["La", 0.9883, 0.3753, 0.8425], ["Al", 0.7544, 0.8914, 0.496], ["La", 0.1803, 0.5704, 0.7401], ["Al", 0.4179, 0.5985, 0.5407], ["O", 0.6551, 0.5226, 0.6774], ["Al", 0.0145, 0.2121, 0.0647], ["La", 0.4999, 0.191, 0.9071], ["O", 0.1007, 0.6176, 0.5535], ["N", 0.1444, 0.7013, 0.3094], ["O", 0.0735, 0.741, 0.765], ["La", 0.8045, 0.1922, 0.4064], ["Al", 0.3756, 0.8088, 0.5865], ["O", 0.6539, 0.2637, 0.0145], ["La", 0.5795, 0.3747, 0.5419], ["N", 0.3517, 0.5124, 0.8725], ["N", 0.2921, 0.5146, 0.1898]]}, "structure_after_r2scan": {"lattice_angstrom": [[12.28, -0.092, -0.061], [-0.092, 11.739, -0.133], [-0.061, -0.133, 11.789]], "sites_fractional": [["O", 0.7585, 0.8971, 0.0954], ["O", 0.9312, 0.6532, 0.4193], ["O", 0.5984, 0.5442, 0.8892], ["La", 0.3442, 0.9272, 0.0326], ["N", 0.3197, 0.7063, 0.4836], ["O", 0.6504, 0.9357, 0.6013], ["La", 0.0003, 0.9331, 0.9301], ["La", 0.3619, 0.3627, 0.2911], ["La", 0.779, 0.0805, 0.7052], ["O", 0.9689, 0.0618, 0.0813], ["La", 0.6491, 0.9259, 0.928], ["O", 0.398, 0.9531, 0.5482], ["N", 0.4976, 0.7171, 0.6147], ["La", 0.2035, 0.139, 0.7972], ["La", 0.3279, 0.0334, 0.3792], ["O", 0.65, 0.3053, 0.347], ["Al", 0.165, 0.8466, 0.2262], ["La", 0.2486, 0.3152, 0.5534], ["O", 0.3121, 0.8786, 0.2401], ["O", 0.4274, 0.2432, 0.5032], ["Al", 0.7722, 0.3371, 0.9841], ["Al", 0.1566, 0.5257, 0.2692], ["Al", 0.4004, 0.4136, 0.7641], ["La", 0.985, 0.4638, 0.4891], ["N", 0.5566, 0.715, 0.235], ["N", 0.0191, 0.5305, 0.2013], ["Al", 0.1671, 0.8435, 0.7074], ["O", 0.4884, 0.0605, 0.3029], ["O", 0.3034, 0.8041, 0.7201], ["N", 0.9022, 0.322, 0.047], ["Al", 0.9916, 0.666, 0.2856], ["O", 0.0632, 0.2764, 0.182], ["O", 0.3398, 0.0784, 0.9103], ["O", 0.6035, 0.0768, 0.7995], ["La", 0.5962, 0.9103, 0.2254], ["N", 0.7502, 0.7379, 0.5587], ["Al", 0.6389, 0.4296, 0.7955], ["N", 0.102, 0.501, 0.9071], ["O", 0.3712, 0.4934, 0.6356], ["Al", 0.174, 0.714, 0.4669], ["N", 0.149, 0.843, 0.0669], ["N", 0.9041, 0.7578, 0.2061], ["O", 0.6519, 0.7724, 0.7893], ["La", 0.5131, 0.1021, 0.6154], ["La", 0.465, 0.679, 0.8199], ["Al", 0.7433, 0.4176, 0.3218], ["Al", 0.1107, 0.2669, 0.3244], ["N", 0.1544, 0.4125, 0.3794], ["O", 0.7044, 0.5021, 0.2108], ["O", 0.1068, 0.9684, 0.759], ["La", 0.7342, 0.6731, 0.3386], ["O", 0.4742, 0.8104, 0.968], ["Al", 0.6295, 0.7854, 0.6405], ["La", 0.9542, 0.7451, 0.6033], ["N", 0.7795, 0.404, 0.8491], ["N", 0.7492, 0.4904, 0.4578], ["O", 0.9098, 0.751, 0.9579], ["La", 0.5911, 0.1927, 0.1926], ["O", 0.7477, 0.0931, 0.2635], ["O", 0.2973, 0.3063, 0.7659], ["O", 0.8302, 0.9757, 0.8468], ["O", 0.5397, 0.0381, 0.055], ["La", 0.2619, 0.4146, 0.0029], ["Al", 0.7585, 0.5777, 0.5836], ["O", 0.2037, 0.134, 0.5939], ["O", 0.099, 0.949, 0.3165], ["O", 0.8733, 0.3582, 0.3017], ["La", 0.0673, 0.6582, 0.0354], ["O", 0.7217, 0.6702, 0.0324], ["Al", 0.823, 0.7636, 0.0795], ["La", 0.5761, 0.5669, 0.0904], ["O", 0.4537, 0.5102, 0.4196], ["La", 0.8996, 0.9619, 0.2385], ["O", 0.6799, 0.1947, 0.5688], ["O", 0.0123, 0.2028, 0.4149], ["O", 0.8849, 0.5715, 0.6613], ["La", 0.7766, 0.6274, 0.8477], ["La", 0.3739, 0.6832, 0.2868], ["O", 0.1341, 0.8396, 0.5547], ["N", 0.5278, 0.3324, 0.7554], ["Al", 0.9545, 0.3892, 0.1804], ["N", 0.8733, 0.994, 0.532], ["La", 0.0659, 0.03, 0.502], ["O", 0.4254, 0.3054, 0.1159], ["O", 0.0725, 0.2094, 0.9265], ["O", 0.0808, 0.3931, 0.6565], ["O", 0.2392, 0.2017, 0.3385], ["O", 0.7316, 0.8762, 0.3601], ["La", 0.9813, 0.3714, 0.8341], ["Al", 0.7575, 0.8939, 0.5051], ["La", 0.1815, 0.5655, 0.7382], ["Al", 0.4167, 0.6, 0.5372], ["O", 0.6611, 0.5212, 0.6758], ["Al", 0.0007, 0.2047, 0.058], ["La", 0.4971, 0.2021, 0.9187], ["O", 0.1038, 0.6145, 0.552], ["N", 0.1433, 0.7007, 0.3085], ["O", 0.0825, 0.7393, 0.7682], ["La", 0.8071, 0.1869, 0.4154], ["Al", 0.3796, 0.8111, 0.5886], ["O", 0.6502, 0.2796, 0.0237], ["La", 0.5787, 0.3791, 0.532], ["N", 0.3542, 0.517, 0.8752], ["N", 0.2849, 0.5148, 0.1869]]}, "run_times": ["r²SCAN and HSE06 on the channel's crystal in our DFT code (8 atoms): 8 s on 16 vCPUs (Intel Xeon).", "melt, quench and vibrations of the glass with PET-MAD, 6 runs (104 atoms): 1,958 to 2,063 s each on 4 vCPUs (AMD EPYC).", "r²SCAN relaxation of the glass in our DFT code, 6 runs (104 atoms): 198 to 858 s each on 16 vCPUs (AMD EPYC, Intel Xeon).", "levels of the glass in our DFT code, once with HSE06 and twice with dielectric-dependent PBE0, 6 runs (104 atoms): 335 to 653 s each on 16 vCPUs (AMD EPYC, Intel Xeon).", "melt and quench of the insulator on the channel with PET-MAD, 10 runs (282 atoms): 725 to 1,823 s each on 16 vCPUs (AMD EPYC, Intel Xeon).", "r²SCAN relaxation of the stack in our DFT code, 10 runs (378 atoms): 339 to 571 s each on 16 vCPUs (AMD EPYC, Intel Xeon)."]}